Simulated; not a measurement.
{"formula": "MgPt2In3", "space_group": "Pmc2_1", "property": "optical response and colour of a metal", "method": {"name": "r²SCAN", "program": "dft", "known_error": "In our tests on 21 metals, its reflectance near 633 nm missed the measured one by 4 percentage points in the median, but by 19 to 28 in copper, TiN and AuAl₂, and in an earlier test by 38 in VN."}, "notes": ["The spectrum is that of independent particles, without local fields or spin–orbit coupling. The free electrons' damping isn't calculated, but taken as 0.1 eV. The transitions between bands are smeared by 0.1 eV, and their lifetimes, which would smooth peaks and dips, are left out.", "A reflectance is a flat surface's at normal incidence, and the colour is that of its mirror reflection in daylight. They and ε are means over polarisations. The film is free-standing and has that mean ε, and the sunlight is AM1.5G. The sphere is far smaller than the wavelength, and a value for a range is a mean over photon energy.", "The lowest plasmon is taken as the first energy at which ε₁ rises through zero with an ε₂ under 2, or under 5 if that zero is sharp. The strongest peak of energy loss can lie far higher. Over 8 eV ε₁ often grazes zero, so the plasmon can be many eV wide, and another zero could have counted. Its energy hasn't been tested against measurement."], "structure": {"cell": {"a": 3.763, "b": 9.159, "c": 6.933}, "sites": [["Mg", "2a", 0, 0.0625, 0], ["Pt", "2a", 0, 0.4106, 0.2743], ["Pt", "2b", 0.5, 0.0918, 0.7129], ["In", "2a", 0, 0.3007, 0.6489], ["In", "2b", 0.5, 0.1913, 0.3202], ["In", "2b", 0.5, 0.415, 0.9735]], "relaxed_in": "r²SCAN", "starting_structure": "a calculated one from the Alexandria database"}, "values": {"unscreened_plasma_energy_of_free_electrons_eV": 4.09, "least_unscreened_plasma_energy_over_polarisations_eV": 3.03, "polarisation_of_plasmon_and_onset": "along a", "lowest_plasmon_eV": 12.28, "interband_onset_eV": null, "reflectance_percent": {"450 nm": 62, "550 nm": 61, "633 nm": 61, "650 nm": 62}, "permittivity_at_633_nm": {"ε1": -7.4, "ε2": 20}, "interband_ε2": {"0.5 eV": 130, "0.75 eV": 76, "1 eV": 46, "1.25 eV": 34, "1.5 eV": 26, "2 eV": 20, "3 eV": 13, "5 eV": 5.5}, "plasmonic_quality_−ε1/ε2_at_633_nm": 0.37, "colour_CIELAB": {"L*": 82, "a*": 0, "b*": -1, "C*": 1}, "sunlight_absorbed_by_an_opaque_piece_percent": 33, "daylight_through_a_10_nm_film_percent": 23, "width_of_hyperbolic_range_eV": 0.0, "absorption_of_a_small_sphere_in_water_um2_per_um3": {"400 to 700 nm": 15, "700 to 1350 nm": 4.3}, "mean_interband_ε2_from_800_to_2500_nm": 56}, "ground_state": {"method": "r²SCAN", "program": "dft", "energy_above_hull_meV_per_atom": 78, "magnetic_order": "none"}, "notes_on_the_results": {"notes": ["The free electrons' plasma energy is 4.09 eV (5.2 along a, 3.0 along b and 3.8 along c). The plasmon is given for light polarised along a, where the crystal conducts best. With the transitions between bands, the lowest plasmon lies at 12.28 eV, where that polarisation's ε₁ rises through zero and ε₂, with the free electrons' part, is 1.2.", "For light polarised along a, the ε₂ of the transitions between bands is already over 1 at 0.3 eV, the lowest energy that is looked at, so no onset is given. A clear window, in which it stays under 1 just above the plasmon, is looked for only where the plasmon lies under 5 eV.", "At 633 nm, by axis, ε is −10 + 18i along a, 0.09 + 16i along b and −12 + 26i along c. Depending on the polarisation, it reflects 65% along a, 50% along b and 68% along c, a contrast of 18 points.", "The absorption of a small sphere of it in water has no strong, clear peak between 0.5 and 5 eV, but rises to 95 μm² per μm³ by 5 eV. The sphere's plasmon needs ε₁ near −3.5 and a small ε₂.", "From 1.96 eV to 2.69 eV, ε₁ is negative for one polarisation and positive for another, and that is the widest of several such stretches. But to count as hyperbolic it has to be larger in size than ε₂ in both, and no such range is 0.05 eV wide. Within that stretch it comes nearest at 2.24 eV, where ε is −9.4 + 15i along a, 4.1 + 18i along b and −14 + 20i along c."]}, "run_times": {"this_property": ["r²SCAN single point with independent-particle optics (12 atoms, 270 k-points, 135-point k-mesh for the optics, 176 bands, k·p interpolation between the k-points): 4.3 min on 4 vCPUs (Intel Xeon)."]}}